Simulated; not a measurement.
{"formula": "UWB4", "space_group": "Pbam", "property": "relaxed structure and formation energy", "method": {"name": "r²SCAN", "program": "dft", "known_error": "On compounds of Pa to Cm in our tests, with or without rVV10, it missed over 50 measured formation enthalpies by 0.07 to 0.08 eV per atom and 147 volumes by 2.2% on average. Its competing phases and elements may have used any of our builds. Put on one zero, their energies agreed within 0.13 meV per atom in nine of ten, but about one magnetic run in fifty ended in another state."}, "notes": ["A learned potential took the relaxation's first steps, and DFT finished it. No distortion of lower symmetry was looked for, except any that an order of spins or orbitals brings, so the crystal may be unstable against one.", "The values with spin–orbit coupling rest on a further run, with no atom moved and the spins started along c. All the others leave it out. With Pa to Cm we haven't tested the coupling's effect on the formation energy against measurement, and it can differ much between functionals and between programs.", "The hull is built from a list of measured and predicted phases of these elements, in the same method. Most of those were relaxed by a learned potential and then loosely by DFT, which in a few left the potential's cell as it was.", "In our tests the cohesive energies of 22 transition metals missed by 0.4 eV per atom on average, and a compound carries its elements' errors in proportion.", "In our tests the cohesive energies of Th to Cm missed by up to 1 eV per atom.", "The states at the Fermi level are averaged over about 0.1 eV.", "A label such as B1 counts that element's sites, in the structure's order.", "A partly filled 5f shell has several states in r²SCAN, and a calculation can end in one that is up to 0.1 eV per atom above the lowest, with another gap and another ranking of the magnetic orders. In our tests, r²SCAN's volumes for metals with moments on uranium ran from 4% too small to 7% too large.", "The moments on uranium are the spins alone, without the orbital moment, which opposes the spin and is usually as large or larger. The real moments on uranium, and their order, may be quite different, and in many such metals they vanish.", "Uranium has no stable isotope, so this crystal is radioactive.", "DFT can miss strong correlation in the 5f bands of uranium, so the real states at the Fermi level may be quite different.", "r²SCAN can give a metal moments that are too large, or that the real one lacks, and can choose the wrong order."], "values": {"formation_energy_eV_per_atom": -0.543, "energy_above_hull_meV_per_atom": 0, "cohesive_energy_eV_per_atom": 6.91, "band_gap_eV": 0.0, "states_at_fermi_level_per_eV_per_atom": 0.38, "unenhanced_sommerfeld_coefficient_mJ_per_K2_per_mol_of_atoms": 0.91, "density_g_per_cm3": 12.17, "volume_Å3_per_atom": 10.58, "magnetic_order": "antiferromagnetic", "kind_of_order_is_decided_in_this_method": true, "net_moment_μB_per_formula_unit": 0.0, "formation_energy_with_spin_orbit_eV_per_atom": -0.561, "band_gap_with_spin_orbit_eV": 0.0, "states_at_fermi_level_with_spin_orbit_per_eV_per_atom": 0.39, "dimensions_of_bonding": 3, "is_polar": false, "nearest_neighbours_Å": {"B–B": 1.76, "W–B": 2.35, "U–B": 2.67}, "neighbours": {"U": "14 B at 2.67 to 2.81 Å, 4 W at 3.02 to 3.12 Å and 5 U (2 at 3.66, 2 at 3.78 and 1 at 3.80 Å)", "W": "10 B at 2.35 to 2.43 Å, 1 W at 2.62 Å and 4 U at 3.02 to 3.12 Å", "B1": "3 B (2 at 1.77 and 1 at 1.88 Å), 2 W at 2.39 Å and 4 U (2 at 2.74 and 2 at 2.81 Å)", "B2": "3 B (2 at 1.76 and 1 at 1.77 Å), 4 W (2 at 2.41 and 2 at 2.43 Å) and 2 U at 2.67 Å", "B3": "3 B (2 at 1.76 and 1 at 1.86 Å), 2 W at 2.39 Å and 4 U (2 at 2.76 and 2 at 2.80 Å)", "B4": "3 B (1 at 1.77, 1 at 1.86 and 1 at 1.88 Å), 2 W at 2.35 Å and 4 U (2 at 2.77 and 2 at 2.79 Å)"}, "lowest_mixture_of_other_formulas": [{"formula": "UW2B6", "space_group": "R-3m", "share_of_atoms": 0.5, "formation_energy_eV_per_atom": -0.495, "structure_is_from": "our own calculations"}, {"formula": "U2WB6", "space_group": "Pbam", "share_of_atoms": 0.5, "formation_energy_eV_per_atom": -0.575, "structure_is_from": "the Materials Project"}], "energy_above_that_mixture_meV_per_atom": -8}, "structure": {"cell": {"a": 5.976, "b": 11.595, "c": 3.664}, "sites": [["U", "4g", 0.1277, 0.1501, 0], ["W", "4g", 0.1341, 0.4104, 0], ["B", "4h", 0.0258, 0.6928, 0.5], ["B", "4h", 0.1159, 0.5472, 0.5], ["B", "4h", 0.1331, 0.967, 0.5], ["B", "4h", 0.2119, 0.8118, 0.5]], "relaxed_in": "r²SCAN", "before_relaxation": {"source": "a calculated one from the Materials Project", "space_group": "Pbam", "cell": {"a": 5.91, "b": 11.451, "c": 3.662}, "sites": [["U", "4g", 0.1265, 0.1504, 0], ["W", "4g", 0.1363, 0.4092, 0], ["B", "4h", 0.0261, 0.6932, 0.5], ["B", "4h", 0.1148, 0.5471, 0.5], ["B", "4h", 0.133, 0.9686, 0.5], ["B", "4h", 0.2094, 0.8125, 0.5]]}}, "notes_on_the_results": {"notes": ["The formation energy is relative to α-U, bcc W and α-rhombohedral B.", "Another structure of this formula, one from the Materials Project in space group Cmmm, is level with the crystal, and has nearly the same volume.", "The relaxed crystal is itself among the listed phases, one from the Materials Project, and the Materials Project or the COD lists a sample in its space group."]}, "run_times": {"relaxation_and_ground_state": ["r²SCAN single point (24 atoms, 32 k-points, spin-polarised): 31 s on 4 vCPUs (AMD EPYC).", "r²SCAN single point, 18 runs: from 9 s (24 atoms, 210 k-points, light settings) to 42 s (48 atoms, 96 k-points, spin-polarised, light settings) on 16 vCPUs (AMD EPYC), summing to 8.3 min.", "r²SCAN relaxation, 2 runs (spin-polarised): 3.1 min (24 atoms, 160 k-points, 7 steps) and 3.8 min (48 atoms, 80 k-points, 5 steps) on 16 vCPUs (AMD EPYC).", "r²SCAN single point with band energies (48 atoms, 180 k-points, bands at 120 k-points, spin-polarised): 2.1 min on 16 vCPUs (AMD EPYC).", "r²SCAN single point with density of states (48 atoms, 54 k-points, 432-point k-mesh for the density of states, spin-polarised): 62 s on 16 vCPUs (AMD EPYC).", "r²SCAN+SOC single point with density of states (48 atoms, 54 k-points, 432-point k-mesh for the density of states): 4.8 min on 16 vCPUs (AMD EPYC).", "Together these used 6.2 vCPU-hours."]}}